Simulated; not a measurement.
{"subject": "Diffusion of one Y adatom on bare GaN(10-10)", "series": ["Adatoms on bare GaN(10-10), in which the adatom changes", "Y adatoms on bare faces of compounds and semiconductors, in which the substrate changes"], "substrate": "The cell has Ga₄₈N₄₈ and one adatom, in 10.85 × 10.35 Å at 118°, and is 24.6 Å high. The slab was cut from the bulk crystal, with 4 bilayers and a bare, relaxed back. The lowest 2 are held. Its lattice constants are r²SCAN+rVV10's. The clean slab was relaxed in each semilocal method, also from one random shake, which found nothing lower by over 0.02 eV.", "method": {"r²SCAN+rVV10": "Plane-wave PAW in the DFT code, with a cutoff of 510 eV (the middle of a smooth one), 2 × 2 k-points centred on Γ, Gaussian smearing of 0.01 eV extrapolated to zero, and a dipole correction. Spin is collinear, with a free moment. Each site and saddle is converged to 0.03 eV/Å on DFT's own forces, and each saddle's DFT curvature along its path is negative or nearly zero, unless a doubt says otherwise. Forces had an SCF tolerance of 1e-6 eV an atom, which is looser than the default. Each energy had the default, and the program's search for lower electronic states.", "rev-vdW-DF2": "Converged in the same way in the same cell, with a cutoff of 510 eV. Its points began at r²SCAN+rVV10's, and it had no search of its own for other sites or paths.", "PBEsol": "Converged in the same way in the same cell, with a cutoff of 510 eV. Its points began at r²SCAN+rVV10's, and it had no search of its own for other sites or paths.", "HSE06+D3(BJ)": "Single points on r²SCAN+rVV10's structures, at 510 eV, with the search for lower electronic states. D3 has its published weights, under which its coefficients can jump along a path, so the barriers are HSE06's without it. Only each route's highest saddle was repeated.", "search": "The learned potential PET-MAD-S v1.6.0 and then PET-OMat-S v1.0.0, corrected to this case's 53 r²SCAN+rVV10 points, proposed the structures. From 18 unlike places it found 3 sites and traced 6 paths between sites. Exchange with the surface's atoms isn't covered. Every energy here is DFT's, but which sites a saddle joins, and the stability of each point in other directions, rest on that corrected potential. One more round let routes stop at minima beneath the surface that lie above the lowest site, and gave no clearly lower route on the corrected potential.", "left_out": "The energies have no zero-point or thermal part, and no spin–orbit coupling. The cell is neutral, and the surface has no defects but those named."}, "known_errors": ["Against 87 measured barriers on flat faces, mostly of metals, r²SCAN+rVV10's median error is 26% (0.08 eV), more often too high than too low, which misses our mark of 20%. Between cases that share an adatom or a substrate and differ by over 0.1 eV, it has the right order in 169 of 186 pairs, with a mean error of 47% of the mean difference. The measurements have errors too, and those of different laboratories sometimes differ severalfold. Only 9 of them aren't on metals (Ge(001), Si(001), TiO2(110), graphene), and there the median error is 31% (0.09 eV), or 26% in PBEsol.", "Against 26 measured adsorption energies of metal atoms, nearly all on metals, r²SCAN+rVV10's median error is 26% (0.53 eV; always guessing the measured median gives 15%), and it binds too strongly in 21. That misses our mark of 10%.", "A harder search from other starts, begun on another potential, was made for 19 random cases of this sort (4 slower ones, on the less symmetric faces above all, had not ended, and may do worse). It changed 1 of 18 barriers by over 0.03 eV (+0.12 eV), and 3 more had a value in only one of the searches. Rearranged structures are only met by chance, and it met one over 0.1 eV below the usual search's lowest in 4 of those cases. In one its lowest site was 0.1 eV (3%) lower.", "Thicker or wider slabs of this sort weren't tried with an adatom."], "meanings": "An adsorption energy is from the clean slab and the free atom, and is negative where the atom binds. A barrier for hopping is the highest saddle on the lowest route that was found from the adatom's lowest site to a copy of it, less that site's energy. A structure counts as rearranged, and not as a site, if an atom of the slab has left its place, or if the adatom lies over 2 Å below where it would touch the slab from above (by covalent radii).", "doubts": ["Some of these results are doubtful; see the notes after them."], "energies_eV": {"barrier for hopping, in the easiest direction": {"r²SCAN+rVV10": 0.877, "rev-vdW-DF2": 0.897, "PBEsol": 0.966, "HSE06": 0.848}, "barrier for hopping, in any other direction": {"r²SCAN+rVV10": 2.892, "rev-vdW-DF2": 2.979, "PBEsol": 2.952, "HSE06": 2.968}, "adsorption energy": {"r²SCAN+rVV10": -5.009, "rev-vdW-DF2": -4.995, "PBEsol": -5.084, "HSE06+D3(BJ)": -4.91}, "adsorption energy in the rearranged structure": {"r²SCAN+rVV10": -6.552}}, "agreement_between_methods": ["The barrier for hopping spans 0.118 eV among these 4 methods, or 13% of their mean size.", "The adsorption energy spans 0.174 eV among these 4 methods, or 3% of their mean size.", "They agree on the sign of each energy that more than one of them gives."], "rates_per_second": {"about": "At 25, 100, 250 and 400 °C, for crossing one copy of that saddle from the site that its barrier counts from, by transition-state theory with no tunnelling or recrossing. Every method takes r²SCAN+rVV10's prefactors, which treat the adatom alone, on a held slab, as a quantum harmonic oscillator. The prefactors haven't been checked against measurements, and an error of 0.1 eV in a barrier changes a rate 49-fold at 25 °C and 5.6-fold at 400 °C.", "hopping, in the easiest direction": {"prefactor": "5.4e12, 5.4e12, 5.4e12, 5.4e12 (from vibrations of 3.8, 4.2 and 6.9 THz at the site, and 2.5 and 8.2 THz across the saddle)", "r²SCAN+rVV10": "8.1e-3, 7.7e0, 1.9e4, 1.5e6", "rev-vdW-DF2": "3.7e-3, 4.1e0, 1.2e4, 1.0e6", "PBEsol": "2.5e-4, 4.8e-1, 2.7e3, 3.2e5", "HSE06": "2.5e-2, 1.9e1, 3.6e4, 2.4e6", "fastest_over_slowest": "99, 39, 14, 7.6"}, "hopping, in any other direction": {"prefactor": "8.0e12, 7.8e12, 7.7e12, 7.6e12 (from vibrations of 3.8, 4.2 and 6.9 THz at the site, and 3.6 and 4.0 THz across the saddle)", "r²SCAN+rVV10": "1.0e-36, 6.8e-27, 1.1e-15, 1.7e-9", "rev-vdW-DF2": "3.5e-38, 4.6e-28, 1.5e-16, 3.8e-10", "PBEsol": "1.0e-37, 1.1e-27, 2.8e-16, 6.0e-10", "HSE06": "5.4e-38, 6.4e-28, 2.0e-16, 4.6e-10", "fastest_over_slowest": "30, 15, 6.9, 4.5"}}, "routes_in_r²SCAN+rVV10": {"barrier for hopping, in the easiest direction": "The route runs along [1-210]. On the corrected potential the route has 3 moves, of 0.5, 2.5 and 0.5 Å, and advances by (2.8, 1.5) Å.", "barrier for hopping, in any other direction": "The route runs across [1-210]. On the corrected potential the route has 3 moves, of 3.6, 1.3 and 0.5 Å, and advances by (2.5, -4.6) Å."}, "sites_and_saddles_in_r²SCAN+rVV10": {"lowest site": {"nearest_neighbours_A": "2 N at 2.18, 1 Ga at 2.81, 2 Ga at 2.85", "height_over_the_clean_slab's_outermost_atom_A": 1.67, "most_displaced_atom_of_the_slab": "Ga, by 0.43 Å", "adatom's_Bader_charge_e": 1.54, "adatom's_Hirshfeld_moment_muB": -0.01, "cell's_moment_muB": 1.0, "highest_filled_and_lowest_empty_level_at_the_sampled_k_points_from_the_vacuum_eV": {"r²SCAN+rVV10": [-3.38, -2.52], "HSE06+D3(BJ)": [-3.47, -2.17]}, "atoms_around_the_adatom_A": "Y 0.00 0.00 0.00; N 1.19 0.92 -1.57; N -1.43 -0.50 -1.57; Ga -0.40 0.73 -2.68; Ga 2.23 -0.87 -1.54; Ga -0.49 -2.35 -1.54; N 1.15 -2.12 -2.61; N -1.32 2.43 -2.61; Ga 2.39 2.18 -2.44; Ga -3.13 -0.81 -2.44"}, "saddle of the hop in the easiest direction": {"energy_over_the_lowest_site_eV": 0.877, "nearest_neighbours_A": "1 N at 1.97", "height_over_the_clean_slab's_outermost_atom_A": 1.77, "most_displaced_atom_of_the_slab": "Ga, by 0.54 Å", "adatom's_Bader_charge_e": 1.53, "adatom's_Hirshfeld_moment_muB": 0.16, "cell's_moment_muB": 1.0, "highest_filled_and_lowest_empty_level_at_the_sampled_k_points_from_the_vacuum_eV": {"r²SCAN+rVV10": [-3.33, -2.58], "HSE06+D3(BJ)": [-3.51, -2.39]}, "adatom's_rough_share_of_the_motion_along_the_path": 0.94, "atoms_around_the_adatom_A": "Y 0.00 0.00 0.00; N 0.15 -0.28 -1.95; Ga 1.15 -2.13 -1.55; Ga -1.59 -0.54 -2.74; Ga 1.31 1.04 -2.74; Ga -1.38 2.55 -1.71; N -2.57 -1.81 -1.72; N 2.91 1.17 -1.72; N 0.35 2.70 -2.68; N -2.46 1.18 -2.68"}, "saddle of the hop in another direction": {"energy_over_the_lowest_site_eV": 2.892, "nearest_neighbours_A": "1 Ga at 2.67, 1 Ga at 2.70", "height_over_the_clean_slab's_outermost_atom_A": 1.87, "most_displaced_atom_of_the_slab": "Ga, by 0.39 Å", "adatom's_Bader_charge_e": 1.2, "adatom's_Hirshfeld_moment_muB": 0.68, "cell's_moment_muB": 1.0, "highest_filled_and_lowest_empty_level_at_the_sampled_k_points_from_the_vacuum_eV": {"r²SCAN+rVV10": [-3.49, -2.51], "HSE06+D3(BJ)": [-3.61, -2.18]}, "adatom's_rough_share_of_the_motion_along_the_path": 0.89, "atoms_around_the_adatom_A": "Y 0.00 0.00 0.00; Ga -1.90 -0.61 -1.76; Ga 1.11 1.03 -2.23; N -0.04 -0.42 -2.74; N 0.12 2.54 -1.80; N -2.68 1.11 -1.85; Ga 0.87 -2.13 -2.72; N 2.54 -1.89 -1.82; Ga -1.58 2.36 -2.68; N -0.20 -3.44 -1.85; N 2.86 1.11 -2.85"}, "other site 1": {"energy_over_the_lowest_site_eV": 0.096, "nearest_neighbours_A": "1 N at 2.06, 1 N at 2.31, 1 Ga at 2.76, 1 Ga at 2.86", "height_over_the_clean_slab's_outermost_atom_A": 1.61, "most_displaced_atom_of_the_slab": "Ga, by 0.58 Å", "adatom's_Bader_charge_e": 1.6, "adatom's_Hirshfeld_moment_muB": 0.23, "cell's_moment_muB": 1.0, "highest_filled_and_lowest_empty_level_at_the_sampled_k_points_from_the_vacuum_eV": {"r²SCAN+rVV10": [-3.41, -2.74]}, "atoms_around_the_adatom_A": "Y 0.00 0.00 0.00; N 1.11 0.49 -1.66; N -1.47 -1.00 -1.47; Ga -0.51 0.28 -2.70; Ga 2.13 -1.36 -1.33; Ga -0.65 -2.67 -1.86; N -1.45 1.94 -2.56; Ga -0.39 3.30 -1.55; N 1.08 -2.59 -2.54; Ga 2.31 1.77 -2.44; Ga -3.21 1.93 -1.88"}, "rearranged structure": {"energy_over_the_lowest_site_eV": -1.543, "nearest_neighbours_A": "1 N at 2.17, 1 N at 2.18, 1 N at 2.26", "height_over_the_clean_slab's_outermost_atom_A": 0.47, "most_displaced_atom_of_the_slab": "Ga, by 3.54 Å, with its neighbours 1 N at 1.98, 1 Ga at 2.75, 1 Ga at 3.05, 1 Ga at 3.06, 2 N at 3.36, 1 Y at 3.62 Å", "adatom's_Bader_charge_e": 2.04, "adatom's_Hirshfeld_moment_muB": 0.07, "cell's_moment_muB": 1.0, "highest_filled_and_lowest_empty_level_at_the_sampled_k_points_from_the_vacuum_eV": {"r²SCAN+rVV10": [-4.18, -3.33]}, "atoms_around_the_adatom_A": "Y 0.00 0.00 0.00; N 1.62 0.45 -1.37; N -1.27 -1.11 -1.37; N -1.07 1.97 -0.35; N 1.34 -2.46 -0.41; Ga 2.53 -1.29 -1.33; Ga -0.30 -2.83 -1.33; Ga 2.61 1.94 -0.77; Ga -3.05 -1.13 -0.77; Ga 0.01 3.27 -1.31; Ga -2.75 1.77 -1.31; Ga 1.24 1.01 -3.22; Ga -1.53 -0.49 -3.22; Ga -1.62 2.98 1.26; N 1.70 3.48 -0.47; N -3.85 0.47 -0.47; N 0.17 -0.31 -4.12"}}, "clean_surface": {"band_edges_on_a_Γ_centred_2x2_mesh_from_the_vacuum_eV": {"r²SCAN+rVV10": [-5.87, -3.9], "HSE06+D3(BJ)": [-6.27, -3.46]}, "the_same_at_the_k_points_of_the_adatom's_runs,_which_can_miss_the_edges": {"r²SCAN+rVV10": [-5.87, -3.91], "HSE06+D3(BJ)": [-6.27, -3.46]}}, "free_atom": {"moment_muB": {"r²SCAN+rVV10": 1.0, "rev-vdW-DF2": 1.0, "PBEsol": 1.0, "HSE06+D3(BJ)": 1.0}}, "notes_on_the_results": {"doubts": ["The search met a structure in which the atom has gone beneath the surface, or displaced or reacted with its atoms, and which is 1.54 eV lower in r²SCAN+rVV10. So any barriers are those of a metastable adatom, and the barrier to that structure, which wasn't calculated, may be lower."]}, "run_times": ["r²SCAN+rVV10 relaxation of a clean slab (96 atoms): 100 s on 16 vCPUs (AMD EPYC).", "search for sites and paths on the learned potential PET-MAD-S v1.6.0 (97 atoms): 299 s on 8 vCPUs (AMD EPYC).", "r²SCAN+rVV10 single points that steer the search in the DFT code, 9 runs (97 atoms): 12 to 23 s each on one H100.", "search for sites and paths on the learned potential PET-OMat-S v1.0.0, corrected to the DFT points so far, 5 runs (97 atoms): 248 to 490 s each on 8 vCPUs (AMD EPYC, Intel Xeon).", "r²SCAN+rVV10 points that settle a minimum, and its search for lower states, in the DFT code, 3 runs (97 atoms): 50 to 69 s each on one H100.", "r²SCAN+rVV10 points that settle a saddle, and its search for lower states, in the DFT code, 2 runs (97 atoms): 79 to 87 s each on one H100.", "r²SCAN+rVV10 single point of a clean slab, with the search for lower states, in the DFT code (96 atoms): 75 s on 16 vCPUs (AMD EPYC).", "r²SCAN+rVV10 states of a free atom in the DFT code (1 atoms): 197 s on 8 vCPUs (Intel Xeon).", "r²SCAN+rVV10 single point of a clean slab, for its band edges, in the DFT code (96 atoms): 11 s on one H200.", "r²SCAN+rVV10 single points for the adatom's vibrations in the DFT code, 3 runs (97 atoms): 23 to 37 s each on one H100.", "rev-vdW-DF2 relaxation of a clean slab, 2 runs (96 atoms): 28 to 140 s each on 16 vCPUs (AMD EPYC).", "rev-vdW-DF2 single point of a clean slab, with the search for lower states, in the DFT code (96 atoms): 91 s on 16 vCPUs (AMD EPYC).", "rev-vdW-DF2 states of a free atom in the DFT code (1 atoms): 54 s on 8 vCPUs (AMD EPYC 9755).", "rev-vdW-DF2 points that settle a minimum, and its search for lower states, in the DFT code, 2 runs (97 atoms): 39 to 43 s each on one H100.", "rev-vdW-DF2 points that settle a saddle, and its search for lower states, in the DFT code, 2 runs (97 atoms): 50 to 56 s each on one H100.", "PBEsol relaxation of a clean slab, 2 runs (96 atoms): 22 to 100 s each on 16 vCPUs (AMD EPYC).", "PBEsol single point of a clean slab, with the search for lower states, in the DFT code (96 atoms): 62 s on 16 vCPUs (AMD EPYC).", "PBEsol states of a free atom in the DFT code (1 atoms): 20 s on 8 vCPUs (AMD EPYC 9755).", "PBEsol points that settle a minimum, and its search for lower states, in the DFT code, 2 runs (97 atoms): 38 to 50 s each on one H100.", "PBEsol points that settle a saddle, and its search for lower states, in the DFT code, 2 runs (97 atoms): 38 to 61 s each on one H100.", "HSE06+D3(BJ) single point of a clean slab, with the search for lower states, in the DFT code (96 atoms): 38 s on one H200.", "HSE06+D3(BJ) states of a free atom in the DFT code (1 atoms): 75 s on 8 vCPUs (Intel Xeon 6975P-C).", "HSE06+D3(BJ) single point of a clean slab, for its band edges, in the DFT code (96 atoms): 11 s on one H200.", "HSE06+D3(BJ) single points, with the search for lower states, in the DFT code (97 atoms): 177 s on one H100."]}